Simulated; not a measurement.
{"formula": "TaAl", "space_group": "Cmmm", "property": "relaxed structure and formation energy", "method": {"name": "r²SCAN", "program": "dft", "known_error": "On alloys and other crystals with few anions or none in our tests, it missed measured formation enthalpies by 0.05 eV per atom and volumes by 1.5% on average. Its competing phases and elements may have used any of our builds. Put on one zero, their energies agreed within 0.13 meV per atom in nine of ten, but about one magnetic run in fifty ended in another state."}, "notes": ["A learned potential took the relaxation's first steps, and DFT finished it. No distortion of lower symmetry was looked for, except any that an order of spins or orbitals brings, so the crystal may be unstable against one.", "The values with spin–orbit coupling rest on a further run, with no atom moved. All the others leave it out.", "The hull is built from a list of measured and predicted phases of these elements, in the same method. Most of those were relaxed by a learned potential and then loosely by DFT, which in a few left the potential's cell as it was.", "In our tests the cohesive energies of 22 transition metals missed by 0.4 eV per atom on average, and a compound carries its elements' errors in proportion.", "The states at the Fermi level are averaged over about 0.1 eV.", "The formation energy is relative to bcc Ta and fcc Al.", "Our list of phases has no other structure of this formula, so none was compared."], "structure": {"cell": {"a": 3.799, "b": 4.153, "c": 4.195}, "sites": [["Ta", "2a", 0, 0, 0], ["Al", "2c", 0.5, 0, 0.5]], "relaxed_in": "r²SCAN", "before_relaxation": {"source": "a calculated one from the Alexandria database", "space_group": "Cmmm", "cell": {"a": 3.787, "b": 4.194, "c": 4.225}, "sites": [["Ta", "2a", 0, 0, 0], ["Al", "2c", 0.5, 0, 0.5]]}}, "values": {"formation_energy_eV_per_atom": -0.278, "energy_above_hull_meV_per_atom": 51, "cohesive_energy_eV_per_atom": 6.05, "band_gap_eV": 0.0, "states_at_fermi_level_per_eV_per_atom": 0.33, "unenhanced_sommerfeld_coefficient_mJ_per_K2_per_mol_of_atoms": 0.77, "density_g_per_cm3": 10.43, "volume_Å3_per_atom": 16.55, "magnetic_order": "none", "formation_energy_with_spin_orbit_eV_per_atom": -0.28, "band_gap_with_spin_orbit_eV": 0.0, "states_at_fermi_level_with_spin_orbit_per_eV_per_atom": 0.31, "dimensions_of_bonding": 3, "is_polar": false, "nearest_neighbours_Å": {"Al–Al": 2.81, "Ta–Ta": 2.81}, "neighbours": {"Ta": "4 Ta at 2.81 Å and 8 Al (4 at 2.83 and 4 at 2.95 Å) [cuboctahedron]", "Al": "4 Al at 2.81 Å and 8 Ta (4 at 2.83 and 4 at 2.95 Å) [cuboctahedron]"}, "lowest_mixture_of_other_formulas": [{"formula": "Ta2Al", "space_group": "P4_2/mnm", "share_of_atoms": 0.6, "formation_energy_eV_per_atom": -0.302, "structure_is_from": "the Materials Project"}, {"formula": "TaAl3", "space_group": "I4/mmm", "share_of_atoms": 0.4, "formation_energy_eV_per_atom": -0.369, "structure_is_from": "the Materials Project"}], "energy_above_that_mixture_meV_per_atom": 51}, "measured": ["Measured on TaAl (phase not stated): band gap 0 eV (metallic, no gap).", "Measured on TaAl (phase not stated): formation enthalpy -19.2 kcal/mol (298 K)."], "notes_on_the_results": {"notes": ["The relaxed crystal is itself among the listed phases, one built by analogy with a form of VAl.", "No lower state came from starting with parallel spins."]}, "run_times": {"relaxation_and_ground_state": ["The learned potential PET-MAD, first guess at the structure, which DFT may not use (2 atoms): 10 s on 4 vCPUs (Intel Xeon).", "r²SCAN single point, 4 runs (2 atoms): from 3 s (256 k-points, spin-polarised) to 9 s (1,694 k-points, light settings) on 4 vCPUs, summing to 26 s.", "r²SCAN relaxation, 2 runs (2 atoms, 6 steps): 9 s (2,704 k-points) and 26 s (6,400 k-points) on 4 vCPUs (Intel Xeon 6975P-C).", "r²SCAN single point with band energies (2 atoms, 1,372 k-points, bands at 958 k-points): 9 s on 4 vCPUs (Intel Xeon 6975P-C).", "r²SCAN single point with density of states (2 atoms, 4,000 k-points): 22 s on 4 vCPUs (Intel Xeon Platinum 8259CL).", "r²SCAN+SOC single point with density of states (2 atoms, 4,000 k-points): 17 s on 4 vCPUs (Intel Xeon 6975P-C).", "Together these used 7.9 vCPU-minutes."]}}